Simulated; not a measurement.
{"formula": "HfCuSi2", "space_group": "P4/nmm", "property": "pair of antisites", "of": {"defect": "Cu and Si on each other's sites", "charge": 0}, "method": {"name": "r²SCAN supercell, relaxed in a fixed cell", "program": "dft", "known_error": "It wasn't checked against measurement; in our tests larger cells changed it by up to 0.52 eV, and may change it by more where the two atoms aren't neighbours or leave their sites."}, "notes": ["Two nearby atoms of unlike elements, from among Cu, Hf and Si, were exchanged in a supercell of 64 atoms that repeats every 10.4 Å, and all atoms were relaxed in the fixed cell.", "An element's sites are numbered in the order in which the structure lists them.", "The values leave out spin–orbit coupling."], "values": {"energy_to_exchange_two_nearby_atoms_eV": 1.21}, "structure": {"origin_choice": 2, "cell": {"a": 3.661, "c": 8.991}, "sites": [["Hf", "2c", 0.25, 0.25, 0.2662], ["Cu", "2a", 0.75, 0.25, 0], ["Si", "2b", 0.75, 0.25, 0.5], ["Si", "2c", 0.25, 0.25, 0.8299]], "relaxed_in": "r²SCAN", "starting_structure": "a calculated one from the Materials Project"}, "ground_state": {"method": "r²SCAN", "program": "dft", "energy_above_hull_meV_per_atom": 8, "magnetic_order": "none"}, "notes_on_the_results": {"notes": ["The cheapest pair is Cu–Si1 (4.50 Å), whose exchange takes 1.21 eV.", "The mean distance to the atoms that were nearest to each site goes from 2.49 to 2.51 Å with Si on Cu's site (4 Cu and 4 Si) and from 2.69 to 2.70 Å with Cu on Si1's site (4 Hf and 4 Si, which end at 2.56 to 2.84 Å).", "A learned potential (PET-OMat) gave DFT its first guesses, and found no other low minimum by pushing the atoms around this pair, leaving aside any in which it goes back. Also relaxed: Cu–Si2 (2.39 Å), 0.25 eV higher. That comparison is only on the relaxation's coarser k-points. Further pairs were relaxed only with that potential, which puts Hf–Si2 (2.73 Å), Hf–Si1 (2.79 Å) and Cu–Hf (3.01 Å) higher, though it can misrank them."]}, "run_times": {"this_property": ["The learned potential PET-OMat, relaxations of a supercell with an antisite pair (64 atoms, 5 defect positions): 35 s on 16 vCPUs (AMD EPYC).", "r²SCAN relaxation in a fixed cell, 3 runs (64 atoms, 16 k-points, 4 steps): 36 to 44 s each on 16 vCPUs (AMD EPYC), summing to 2.0 min.", "r²SCAN single point, 5 runs (64 atoms): from 35 s (16 k-points, spin-polarised) to 2.2 min (144 k-points) on 16 vCPUs (AMD EPYC), summing to 6.0 min.", "r²SCAN single point, 2 runs (8 atoms): 6 s (128 k-points) and 20 s (1,152 k-points) on 4 vCPUs (Intel Xeon 6975P-C).", "Together these used 2.3 vCPU-hours.", "Its runs, timed or not, include those on the perfect crystal."]}}